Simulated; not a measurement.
{"formula": "Ta2RuPt", "space_group": "C2/m", "property": "orbital make-up of the electronic states", "method": {"name": "r²SCAN, with Löwdin's projections of the states", "program": "our DFT code", "known_error": "In our tests on 61 crystals, our DFT code and VASP agreed within 0.05 eV on a centre and 1 point on a share nine times in ten, but another choice of orbitals often changes a share by 10 to 60% of itself, and typically moves a centre by 0.1 eV, or by 0.3 for an early metal's d and 0.7 for a metal's p."}, "notes": ["Our DFT code projects the states on free atoms' orbitals, made orthogonal by Löwdin's method, and our own script averages over energy, so counts and shares are approximate.", "A shell's centre is the mean energy of the middle 80% of its filled states, over all its element's atoms, and its marks are the means around their 10% and 90% points. Its count includes its share of the bonds, so a formally empty shell has one too.", "Energies are from the Fermi level, and states are counted down to −12 eV, or −17 for Ta 5d. A shell may have gaps between its marks, so its centre is a mean and needn't be a level. Weight in a distant band can pull a mark far out, and the centre too.", "Densities of states are of both spins, and are converged to about 5%, except beside narrow peaks and in dips. Those at the Fermi level are averaged over about 0.1 eV, so beside a steep edge they take in its tail.", "The rest of the states lies in shells that aren't named, such as most elements' outer s, or in no orbital, as between the atoms. Most metals' empty p shells aren't projected on, so their neighbours' counts and shares take in part of that weight.", "These states are calculated without spin–orbit coupling, which would split Pt 5d and Ta 5d."], "values": {"filled_shells": {"Ta 5d": {"electrons_per_atom": 3.9, "centre_eV": -2.9, "lower_mark_eV": -5.8, "upper_mark_eV": -0.5}, "Ru 4d": {"electrons_per_atom": 7.3, "centre_eV": -2.9, "lower_mark_eV": -5.2, "upper_mark_eV": -1.2}, "Pt 5d": {"electrons_per_atom": 8.8, "centre_eV": -4.43, "lower_mark_eV": -5.9, "upper_mark_eV": -2.0}}, "states_at_the_fermi_level_per_eV_per_atom": 0.69, "mean_states_per_eV_per_atom_in_ranges_from_the_fermi_level": {"−1.5 to 0 eV": 0.75, "−0.3 to 0 eV": 0.72, "0 to 0.3 eV": 0.73, "0 to 1.5 eV": 0.74}, "shares_at_the_fermi_level_percent": {"Ta 5d": 60, "Ru 4d": 19, "Pt 5d": 8, "the rest": 13}, "states_at_the_fermi_level_per_eV_per_atom_of_its_element": {"Ta 5d": 0.82, "Ru 4d": 0.52, "Pt 5d": 0.21}}, "structure": {"cell": {"a": 9.311, "b": 5.705, "c": 4.843, "beta": 92.44}, "sites": [["Ta", "8j", 0.1281, 0.248, 0.2972], ["Ru", "4i", 0.1181, 0, 0.7829], ["Pt", "4i", 0.375, 0, 0.1801]], "relaxed_in": "r²SCAN", "starting_structure": "a calculated one from the Alexandria database"}, "ground_state": {"method": "r²SCAN", "program": "our DFT code", "energy_above_hull_meV_per_atom": 71, "magnetic_order": "none"}, "notes_on_the_results": {"notes": ["Within 1.5 eV of the Fermi level the density of states, per eV and atom and averaged over about 0.1 eV, is highest (1.07) at the upper end of that range. Within 1.5 eV of the Fermi level it is lowest (0.58) at +0.50 eV."]}, "run_times": {"this_property": ["Our DFT code, r²SCAN single point with density of states (8 atoms, 392 k-points, 14×14×14 k-mesh for the density of states): 42 s on 16 vCPUs (Intel Xeon)."]}}